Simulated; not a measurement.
{"material": "amorphous SiO₂/largely crystalline HfO₂ with an oxide layer of Al", "family": "dipole layers between amorphous silica and largely crystalline hafnia", "design": {"dopant": "Al", "codopant": null, "share": 50}, "added_cations_1e14_per_cm2": {"Al": 7.26}, "method": "Learned potentials made this structure. NEP89 quenched the two films, and PET-MAD relaxed them, and then, with every mass set to 25 u, melted the middle of the stack at 5000 K, held it at 3200 K for 4.5 ps, cooled it to 1400 K in 9 ps and then to 100 K, and relaxed it. r²SCAN at 500 eV (PAW, Γ point, dipole correction) then relaxed it for up to 12 steps, towards 0.12 eV/Å. Atoms tagged 0 stayed where the potentials put them, and those tagged 2 moved as one body. The undoped stacks' and crystalline oxides' values were calculated beforehand in the DFT code, with the same PAW files. A threshold shift is the vacuum step of a blank, which is the same stack with a layer of HfO₂, less this stack's.", "check_against_measurements": "This method missed its check: for six elements, differences between mean shifts were 0.32 V off, where 0.25 was allowed and predicting no change gives 0.44. That supports a large change's direction, and not its size. The other quantities are unchecked. Measured with Al alone, in other stacks: +40 mV for each 10¹⁴/cm² (Suarez-Segovia et al., IEEE Electron Device Letters), and +0.12 V for 0.56 nm of its oxide (Zheng et al., IEEE Transactions on Electron Devices, 2022).", "limits": "There is no silicon channel, gate metal or fixed charge, and the layer was put at the interface by hand. The potentials have no explicit long-range electrostatics. PET-MAD's energies favour large dipoles more than r²SCAN's do, so it probably exaggerates differences between layers. The slab's free faces can set its gap. The melt's height is fixed by an assumed volume for each oxide, which the added thickness mostly repeats.", "note": "This is one small glass. Its step scatters from glass to glass by 0.6 to 1.2 V, depending on the layer, so only the mean of many is a prediction. A state's shares are as the DFT code divides it among the atoms, and another division would give other shares.", "zero_of_the_shifts": "The blank only adds HfO₂ to HfO₂, which should shift nothing, yet its vacuum step lies 0.26 ± 0.05 V from that of the stack with no layer, for an unknown cause. So the zero of these shifts is unsure by about that much, and those from the blank were mostly more negative than the measured ones.", "threshold_shift_of_all_cells_V": {"mean": 0.183, "standard_error": 0.08, "cells": 128, "mean_from_the_stack_with_no_layer": 0.448}, "r2SCAN": {"vacuum_step_hafnia_less_silica_eV": -2.212, "slab_gap_eV": 3.588, "highest_filled_state_shares": {"O": 0.95, "Si": 0.0, "Hf": 0.05, "Al": 0.0}, "lowest_empty_state_shares": {"O": 0.4, "Si": 0.0, "Hf": 0.59, "Al": 0.01}, "threshold_shift_V": 0.388, "largest_force_left_eV_per_angstrom": 0.049, "dopants": {"Al": {"effective_coordination_number": 4.26, "oxygen_bond_angstrom": 1.807, "share_of_its_oxygens_on_Si": 0.29, "share_of_its_oxygens_on_Hf": 0.75}}, "Si_O_Si_bridges": 41, "oxygens_on_one_Si": 14, "O_O_bonds": 0}, "structure_from_the_learned_potentials": {"cell_angstrom": [10.5, 10.5, 28.0], "elements": "O Si O O O O O O Si Si O O O Si O O O Si O O Si O O O Si Si O Si Si Si Si O O O O O O Si Si O Si O Si O O O O O Si Si O O O Si O O O Si O O Si O Si O O Si Si O O O O O Hf O O O Hf O O O O O O O O O Hf O Hf O O O O O O O Hf O O O O O Hf O Hf O O O Hf O Hf Hf Hf O O O Hf O Hf Hf O O O Hf Hf O Hf O Hf O O Hf O O O Hf O Hf Hf Hf O Hf O O Al Al O Al O O O Al O O O O Al Al O O O O Al Al", "tags": "11000011000111110101000110110001100010001001010111000100100101010110100021211122221122221212212211122111121222221212111121122122212211111212211111111111111111111111", "positions_angstrom": [[9.91, 4.3, 12.166], [0.678, 1.27, 9.173], [7.84, 9.416, 5.549], [8.157, 5.403, 7.339], [1.144, 0.239, 5.796], [3.814, 4.537, 5.537], [5.933, 9.002, 10.375], [6.344, 0.948, 9.695], [5.002, 1.686, 6.072], [2.759, 5.348, 6.499], [5.724, 2.92, 5.326], [4.995, 2.384, 12.448], [3.96, 10.11, 9.133], [9.359, 1.401, 15.753], [8.287, 2.37, 11.684], [8.077, 6.295, 11.489], [7.448, 3.324, 8.847], [9.426, 3.275, 10.97], [1.737, 1.59, 7.918], [3.551, 10.028, 11.713], [8.158, 5.497, 5.711], [0.932, 2.723, 5.598], [3.029, 6.828, 5.918], [9.231, 4.552, 9.868], [0.651, 8.269, 11.162], [9.995, 9.21, 8.602], [9.961, 8.66, 10.109], [3.007, 4.666, 13.14], [6.322, 9.556, 6.115], [4.019, 7.942, 6.534], [8.679, 4.283, 8.389], [5.665, 5.946, 9.763], [2.092, 8.37, 10.378], [1.177, 5.092, 6.398], [6.14, 9.698, 7.733], [0.122, 8.522, 5.553], [1.98, 3.438, 13.24], [4.744, 5.787, 8.396], [5.435, 4.437, 5.78], [9.903, 0.354, 8.651], [6.445, 6.045, 11.257], [5.652, 0.36, 5.455], [0.051, 3.935, 6.176], [5.768, 7.102, 12.236], [9.838, 3.474, 7.571], [4.995, 3.188, 9.861], [8.956, 8.503, 7.589], [1.632, 0.418, 10.166], [2.831, 9.844, 10.265], [6.116, 2.388, 8.985], [4.578, 7.365, 7.97], [5.369, 8.294, 5.702], [9.338, 4.465, 5.222], [9.504, 5.887, 12.148], [8.583, 6.984, 5.311], [2.973, 9.179, 6.443], [0.175, 4.312, 15.184], [1.333, 9.26, 6.4], [5.412, 1.902, 7.617], [0.054, 2.409, 10.155], [9.041, 8.372, 5.967], [7.204, 0.505, 17.973], [1.845, 1.586, 6.298], [0.252, 6.752, 11.601], [5.596, 4.886, 7.342], [4.934, 3.636, 11.417], [5.614, 10.052, 9.219], [3.397, 1.702, 5.889], [3.032, 0.999, 13.964], [3.217, 5.222, 8.082], [0.969, 8.95, 7.957], [6.674, 5.241, 5.082], [6.637, 7.672, 22.492], [3.696, 8.32, 13.539], [0.093, 5.933, 22.865], [4.278, 5.755, 19.348], [2.334, 9.78, 13.602], [9.396, 2.315, 19.216], [2.535, 9.429, 22.913], [5.34, 9.421, 22.862], [2.853, 4.174, 21.089], [0.134, 4.185, 20.902], [1.842, 9.323, 15.584], [8.809, 2.711, 16.622], [2.536, 5.924, 22.906], [8.109, 0.675, 21.101], [6.635, 0.672, 22.489], [7.781, 9.426, 22.918], [3.115, 3.095, 17.571], [0.14, 0.676, 20.905], [9.377, 8.203, 17.011], [0.085, 2.437, 22.856], [2.859, 0.674, 21.097], [1.878, 4.604, 18.031], [5.39, 7.666, 20.904], [8.112, 7.679, 21.108], [3.346, 9.67, 17.172], [6.398, 10.472, 12.971], [0.291, 1.564, 15.073], [5.383, 4.171, 20.896], [2.529, 2.428, 22.907], [4.006, 1.055, 17.39], [5.409, 1.004, 18.823], [9.256, 9.678, 19.303], [5.928, 4.362, 15.398], [0.142, 7.69, 20.913], [2.329, 5.977, 13.847], [8.106, 4.18, 21.096], [3.974, 5.923, 21.379], [7.776, 2.426, 22.907], [9.224, 5.929, 21.392], [1.386, 4.178, 22.485], [5.307, 9.045, 12.259], [5.389, 0.668, 20.901], [0.769, 9.185, 12.494], [5.338, 5.917, 22.857], [5.215, 7.432, 18.751], [1.364, 9.466, 18.038], [8.234, 6.532, 17.701], [7.054, 1.816, 13.299], [5.334, 2.424, 22.854], [1.338, 2.131, 18.381], [5.322, 6.282, 15.388], [1.391, 7.679, 22.495], [1.386, 0.678, 22.49], [4.941, 4.061, 17.211], [3.975, 9.425, 21.384], [7.781, 5.922, 22.916], [9.219, 2.429, 21.382], [9.505, 5.561, 18.91], [0.091, 9.437, 22.876], [3.97, 2.425, 21.378], [4.177, 2.617, 19.331], [4.492, 9.522, 19.065], [7.571, 3.821, 14.178], [0.274, 3.978, 18.842], [2.768, 2.884, 15.668], [6.631, 4.173, 22.484], [0.264, 0.458, 18.798], [9.228, 9.429, 21.396], [2.86, 7.677, 21.1], [3.748, 7.346, 15.338], [7.036, 8.229, 18.016], [5.664, 2.321, 14.938], [8.018, 2.127, 18.091], [0.748, 5.941, 14.671], [8.279, 0.998, 14.666], [1.273, 2.921, 14.746], [9.596, 6.112, 13.834], [4.279, 4.257, 14.104], [7.944, 5.384, 16.141], [0.618, 8.463, 16.646], [9.565, 0.309, 17.022], [6.25, 4.516, 11.772], [3.67, 7.6, 17.445], [3.622, 4.622, 11.637], [8.302, 9.531, 17.808], [8.926, 4.649, 14.851], [4.524, 9.172, 15.741], [1.143, 6.925, 16.007], [6.611, 2.822, 18.814], [6.619, 5.792, 18.644], [5.528, 4.336, 18.998], [4.073, 2.363, 14.149]]}, "structure_after_r2SCAN": {"cell_angstrom": [10.5, 10.5, 28.0], "elements": "O Si O O O O O O Si Si O O O Si O O O Si O O Si O O O Si Si O Si Si Si Si O O O O O O Si Si O Si O Si O O O O O Si Si O O O Si O O O Si O O Si O Si O O Si Si O O O O O Hf O O O Hf O O O O O O O O O Hf O Hf O O O O O O O Hf O O O O O Hf O Hf O O O Hf O Hf Hf Hf O O O Hf O Hf Hf O O O Hf Hf O Hf O Hf O O Hf O O O Hf O Hf Hf Hf O Hf O O Al Al O Al O O O Al O O O O Al Al O O O O Al Al", "tags": "11000011000111110101000110110001100010001001010111000100100101010110100021211122221122221212212211122111121222221212111121122122212211111212211111111111111111111111", "positions_angstrom": [[9.935, 4.263, 12.154], [0.696, 1.254, 9.165], [7.84, 9.416, 5.549], [8.157, 5.403, 7.339], [1.144, 0.239, 5.796], [3.814, 4.537, 5.537], [5.928, 8.975, 10.357], [6.368, 0.93, 9.688], [5.002, 1.686, 6.072], [2.759, 5.348, 6.499], [5.724, 2.92, 5.326], [5.091, 2.337, 12.369], [3.97, 10.113, 9.111], [9.521, 1.29, 15.6], [8.339, 2.311, 11.62], [8.134, 6.294, 11.474], [7.448, 3.324, 8.847], [9.462, 3.251, 10.938], [1.737, 1.59, 7.918], [3.577, 9.974, 11.675], [8.158, 5.497, 5.711], [0.932, 2.723, 5.598], [3.029, 6.828, 5.918], [9.247, 4.542, 9.866], [0.681, 8.225, 11.116], [9.995, 9.21, 8.602], [9.971, 8.645, 10.104], [3.113, 4.607, 13.046], [6.322, 9.556, 6.115], [4.019, 7.942, 6.534], [8.679, 4.283, 8.389], [5.692, 5.943, 9.749], [2.116, 8.339, 10.328], [1.177, 5.092, 6.398], [6.14, 9.698, 7.733], [0.122, 8.522, 5.553], [2.082, 3.383, 13.123], [4.744, 5.787, 8.396], [5.435, 4.437, 5.78], [9.903, 0.354, 8.651], [6.501, 6.021, 11.223], [5.652, 0.36, 5.455], [0.051, 3.935, 6.176], [5.82, 7.044, 12.237], [9.838, 3.474, 7.571], [5.018, 3.172, 9.813], [8.956, 8.503, 7.589], [1.639, 0.385, 10.156], [2.844, 9.817, 10.229], [6.14, 2.364, 8.965], [4.578, 7.365, 7.97], [5.369, 8.294, 5.702], [9.338, 4.465, 5.222], [9.565, 5.862, 12.098], [8.583, 6.984, 5.311], [2.973, 9.179, 6.443], [0.317, 4.254, 15.094], [1.333, 9.26, 6.4], [5.412, 1.902, 7.617], [0.113, 2.412, 10.143], [9.041, 8.372, 5.967], [7.426, 0.419, 17.838], [1.845, 1.586, 6.298], [0.318, 6.688, 11.51], [5.596, 4.886, 7.342], [5.025, 3.607, 11.359], [5.62, 10.044, 9.213], [3.397, 1.702, 5.889], [3.141, 0.949, 13.902], [3.217, 5.222, 8.082], [0.969, 8.95, 7.957], [6.674, 5.241, 5.082], [6.877, 7.578, 22.341], [3.719, 8.288, 13.5], [0.333, 5.839, 22.714], [4.489, 5.662, 19.196], [2.376, 9.759, 13.521], [9.599, 2.22, 19.07], [2.775, 9.336, 22.762], [5.58, 9.327, 22.711], [3.094, 4.08, 20.938], [0.374, 4.091, 20.751], [1.995, 9.281, 15.522], [9.027, 2.61, 16.484], [2.776, 5.83, 22.756], [8.35, 0.581, 20.95], [6.876, 0.579, 22.338], [8.022, 9.332, 22.767], [3.302, 3.016, 17.46], [0.38, 0.582, 20.754], [9.601, 8.088, 16.903], [0.326, 2.343, 22.705], [3.099, 0.58, 20.946], [2.072, 4.534, 17.926], [5.63, 7.572, 20.753], [8.352, 7.585, 20.957], [3.533, 9.619, 17.04], [6.446, 10.399, 12.924], [0.424, 1.475, 14.863], [5.623, 4.077, 20.745], [2.77, 2.335, 22.756], [4.223, 0.991, 17.246], [5.626, 0.913, 18.666], [9.459, 9.589, 19.156], [6.066, 4.307, 15.276], [0.382, 7.596, 20.762], [2.441, 5.92, 13.732], [8.346, 4.086, 20.944], [4.214, 5.83, 21.228], [8.017, 2.332, 22.756], [9.464, 5.835, 21.241], [1.626, 4.084, 22.334], [5.336, 8.98, 12.239], [5.629, 0.574, 20.75], [0.794, 9.111, 12.467], [5.579, 5.823, 22.706], [5.401, 7.349, 18.588], [1.565, 9.369, 17.967], [8.422, 6.446, 17.579], [7.142, 1.724, 13.227], [5.575, 2.33, 22.703], [1.549, 2.047, 18.256], [5.412, 6.202, 15.313], [1.632, 7.585, 22.344], [1.626, 0.584, 22.339], [5.125, 3.981, 17.093], [4.215, 9.331, 21.233], [8.022, 5.828, 22.765], [9.459, 2.336, 21.231], [9.701, 5.483, 18.787], [0.332, 9.343, 22.725], [4.21, 2.331, 21.227], [4.4, 2.529, 19.192], [4.719, 9.446, 18.928], [7.705, 3.74, 14.081], [0.461, 3.901, 18.686], [2.888, 2.836, 15.57], [6.872, 4.08, 22.333], [0.458, 0.377, 18.65], [9.468, 9.336, 21.245], [3.1, 7.583, 20.949], [3.821, 7.254, 15.26], [7.232, 8.146, 17.864], [5.784, 2.263, 14.849], [8.223, 2.045, 17.946], [0.883, 5.884, 14.574], [8.392, 0.89, 14.566], [1.406, 2.851, 14.628], [9.719, 6.084, 13.785], [4.379, 4.19, 14.015], [8.102, 5.298, 16.037], [0.841, 8.359, 16.591], [9.779, 0.201, 16.861], [6.348, 4.478, 11.709], [3.803, 7.536, 17.351], [3.731, 4.606, 11.558], [8.51, 9.432, 17.657], [9.066, 4.568, 14.733], [4.704, 9.065, 15.648], [1.407, 6.854, 15.891], [6.821, 2.739, 18.662], [6.821, 5.716, 18.524], [5.742, 4.249, 18.853], [4.197, 2.297, 14.06]]}, "run_times": ["melt and quench of 2 cells with the learned potential PET-MAD, 64 runs (164 atoms): 2,243 to 5,578 s each on 4 vCPUs (AMD EPYC, Intel Xeon).", "r²SCAN relaxation, 128 runs (164 atoms): 92 to 671 s each on 16 vCPUs (AMD EPYC, Intel Xeon).", "HSE06 single point, 4 runs (164 atoms): 344 to 856 s each on 16 vCPUs (AMD EPYC, Intel Xeon)."]}